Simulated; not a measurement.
{"series": "Gases through graphene with a trivacancy", "what_changes": "the gas", "about": "These values are gathered from the members' own records, and the series may have further members that aren't given here. A pair of members is compared in the methods that have both. The methods disagree on it if two put it in opposite orders, each by more than any stated margin, and it's otherwise too close to tell if one is within that margin. Signs are counted likewise. A percentage is null where the mean size is within the margin. Agreement between methods doesn't show that they're right.", "quantities": [{"quantity": "the highest saddle on the lowest way through that was found, over the free gas and the empty sheet (negative where it's no barrier to a molecule that comes from the gas), in eV", "methods_and_checks": ["Plane-wave PAW DFT in VASP 6.6.1, on a neutral, free-standing sheet. r²SCAN+rVV10 (in TaS₂ and NbS₂, rev-vdW-DF2) relaxed the minima and paths, which the learned potential PET-MAD-S 1.6 proposed, and the other functionals are single points at its structures. Energies are static, with no zero-point terms. This kind missed four of its five marks against measurements, in r²SCAN+rVV10, one of them only for want of two rates. The barriers out of bilayer silica's cage for Ar, Kr and Xe are 1% under, 11% over and 22% over those that we infer from release temperatures on Ru (Zhong et al., Adv. Funct. Mater. 29, 1806583), so their rise from Ar to Xe is 57% too steep. Ten wells on graphene are 19% deeper in all than values scaled from graphite's, and neon's twice as deep. Three wells' heights are within 4%. Of twelve measured limits on rates through perfect sheets, ten are met, and for two we have no rate. We found no measured barrier for a known vacancy, boundary or hole, so those are unchecked. The search can miss a lower path or minimum. Eight random cases were searched again, harder and from another seed: seven gave the same within 2 meV, and one a top 16% higher. In cells 1.8 times as large, three cases on graphene and h-BN had tops and wells within 7%. The other functionals are at the main one's lattice constant, so part of their spread is strain. In graphene and h-BN, RPBE gains about 0.8 eV for each Å by which the sheet's bonds lengthen in all, which can be most of a low barrier, and rev-vdW-DF2 a third of that. On the chalcogenides that turns the relaxations' noise into up to 0.01 eV, or all of helium's well. "], "members": [{"member": "H₂", "note": "There is no barrier to give, as the learned potential found no way on which the gas came through whole and left the sheet's atoms in their places. DFT didn't test that. The search met a minimum in which the gas has broken, 3.36 eV under the free gas in r²SCAN+rVV10, which includes any change in the sheet's own form. The barrier to that wasn't calculated."}, {"member": "He", "note": "In r²SCAN+rVV10 the cell's moment at the top isn't that of the empty sheet and the free gas, so the top and any rate assume that the spin changes freely on the way.", "r²SCAN+rVV10": 1.36, "HSE06+D3(BJ)": 1.34, "rev-vdW-DF2": 1.48, "RPBE+D3(0)": 1.64}, {"member": "H₂O", "note": "There is no barrier to give, as the learned potential found no way on which the gas came through whole and left the sheet's atoms in their places. DFT didn't test that. The search met a minimum in which the gas has broken, 3.59 eV under the free gas in r²SCAN+rVV10, which includes any change in the sheet's own form. The barrier to that wasn't calculated."}, {"member": "HF", "note": "There is no barrier to give, as the learned potential found no way on which the gas came through whole and left the sheet's atoms in their places. DFT didn't test that. The search met a minimum in which the gas has broken, 2.20 eV under the free gas in r²SCAN+rVV10, which includes any change in the sheet's own form. The barrier to that wasn't calculated."}, {"member": "Ne", "note": "In r²SCAN+rVV10 the cell's moment at the top isn't that of the empty sheet and the free gas, so the top and any rate assume that the spin changes freely on the way.", "r²SCAN+rVV10": 2.64, "HSE06+D3(BJ)": 2.85, "rev-vdW-DF2": 2.82, "RPBE+D3(0)": 3.18}, {"member": "N₂", "note": "In r²SCAN+rVV10 the cell's moment at the top isn't that of the empty sheet and the free gas, so the top and any rate assume that the spin changes freely on the way. The gas bonds to the opening on its way, so it may stay there, and block it or react further, instead of passing. The search met a minimum in which the gas has bonded to the sheet, 5.06 eV under the free gas in r²SCAN+rVV10, which includes any change in the sheet's own form. At the top the sheet's bonds are 0.14 Å longer in all than when it is empty. By a fit across our cases, that alone lowers RPBE+D3(0)'s value by about 0.1 eV, as the sheet isn't at its own lattice constant, so the spread here isn't that of the fully relaxed methods.", "r²SCAN+rVV10": 0.63, "HSE06+D3(BJ)": 0.83, "rev-vdW-DF2": 0.3, "RPBE+D3(0)": 0.65}, {"member": "Ar", "note": "In r²SCAN+rVV10 the cell's moment at the top isn't that of the empty sheet and the free gas, so the top and any rate assume that the spin changes freely on the way.", "r²SCAN+rVV10": 4.71, "HSE06+D3(BJ)": 4.65, "rev-vdW-DF2": 4.62, "RPBE+D3(0)": 5.39}], "agreement": {"margin": 0.05, "all methods": {"on_each_member's_sign": {"agree": 4, "disagree": 0}, "on_each_pair's_order": {"agree": 6, "disagree": 0}}, "HSE06+D3(BJ) against r²SCAN+rVV10": {"on_each_member's_sign": {"agree": 4, "disagree": 0}, "on_each_pair's_order": {"agree": 6, "disagree": 0}, "mean_difference": 0.0825, "mean_absolute_difference_as_percent_of_the_mean_size": 5.2, "mean_absolute_difference_in_changes_between_members_as_percent_of_their_mean_size": 7.6}, "rev-vdW-DF2 against r²SCAN+rVV10": {"on_each_member's_sign": {"agree": 4, "disagree": 0}, "on_each_pair's_order": {"agree": 6, "disagree": 0}, "mean_difference": -0.03, "mean_absolute_difference_as_percent_of_the_mean_size": 7.7, "mean_absolute_difference_in_changes_between_members_as_percent_of_their_mean_size": 12.9}, "RPBE+D3(0) against r²SCAN+rVV10": {"on_each_member's_sign": {"agree": 4, "disagree": 0}, "on_each_pair's_order": {"agree": 6, "disagree": 0}, "mean_difference": 0.38, "mean_absolute_difference_as_percent_of_the_mean_size": 16.3, "mean_absolute_difference_in_changes_between_members_as_percent_of_their_mean_size": 16.6}}}, {"quantity": "the lowest unbonded minimum that was found at the opening before any hump of the way through, from above, over the free gas and the empty sheet (negative where it binds), in eV", "methods_and_checks": ["Plane-wave PAW DFT in VASP 6.6.1, on a neutral, free-standing sheet. r²SCAN+rVV10 (in TaS₂ and NbS₂, rev-vdW-DF2) relaxed the minima and paths, which the learned potential PET-MAD-S 1.6 proposed, and the other functionals are single points at its structures. Energies are static, with no zero-point terms. This kind missed four of its five marks against measurements, in r²SCAN+rVV10, one of them only for want of two rates. The barriers out of bilayer silica's cage for Ar, Kr and Xe are 1% under, 11% over and 22% over those that we infer from release temperatures on Ru (Zhong et al., Adv. Funct. Mater. 29, 1806583), so their rise from Ar to Xe is 57% too steep. Ten wells on graphene are 19% deeper in all than values scaled from graphite's, and neon's twice as deep. Three wells' heights are within 4%. Of twelve measured limits on rates through perfect sheets, ten are met, and for two we have no rate. We found no measured barrier for a known vacancy, boundary or hole, so those are unchecked. The search can miss a lower path or minimum. Eight random cases were searched again, harder and from another seed: seven gave the same within 2 meV, and one a top 16% higher. In cells 1.8 times as large, three cases on graphene and h-BN had tops and wells within 7%. The other functionals are at the main one's lattice constant, so part of their spread is strain. In graphene and h-BN, RPBE gains about 0.8 eV for each Å by which the sheet's bonds lengthen in all, which can be most of a low barrier, and rev-vdW-DF2 a third of that. On the chalcogenides that turns the relaxations' noise into up to 0.01 eV, or all of helium's well. "], "members": [{"member": "H₂", "r²SCAN+rVV10": -0.054, "HSE06+D3(BJ)": -0.062, "rev-vdW-DF2": -0.057, "RPBE+D3(0)": -0.063}, {"member": "He", "r²SCAN+rVV10": -0.016, "HSE06+D3(BJ)": -0.022, "rev-vdW-DF2": -0.021, "RPBE+D3(0)": -0.027}, {"member": "H₂O", "r²SCAN+rVV10": -0.202, "HSE06+D3(BJ)": -0.153, "rev-vdW-DF2": -0.162, "RPBE+D3(0)": -0.159}, {"member": "HF", "r²SCAN+rVV10": -0.241, "HSE06+D3(BJ)": -0.191, "rev-vdW-DF2": -0.202, "RPBE+D3(0)": -0.197}, {"member": "Ne", "r²SCAN+rVV10": -0.066, "HSE06+D3(BJ)": -0.032, "rev-vdW-DF2": -0.04, "RPBE+D3(0)": -0.035}, {"member": "N₂", "r²SCAN+rVV10": -0.131, "HSE06+D3(BJ)": -0.124, "rev-vdW-DF2": -0.122, "RPBE+D3(0)": -0.11}, {"member": "Ar", "r²SCAN+rVV10": -0.115, "HSE06+D3(BJ)": -0.103, "rev-vdW-DF2": -0.1, "RPBE+D3(0)": -0.08}], "agreement": {"margin": 0.02, "all methods": {"on_each_member's_sign": {"agree": 6, "disagree": 0, "too_close_to_tell": 1}, "on_each_pair's_order": {"agree": 17, "disagree": 0, "too_close_to_tell": 4}}, "HSE06+D3(BJ) against r²SCAN+rVV10": {"on_each_member's_sign": {"agree": 6, "disagree": 0, "too_close_to_tell": 1}, "on_each_pair's_order": {"agree": 18, "disagree": 0, "too_close_to_tell": 3}, "mean_difference": 0.0197, "mean_absolute_difference_as_percent_of_the_mean_size": 20.1, "mean_absolute_difference_in_changes_between_members_as_percent_of_their_mean_size": 30.0}, "rev-vdW-DF2 against r²SCAN+rVV10": {"on_each_member's_sign": {"agree": 6, "disagree": 0, "too_close_to_tell": 1}, "on_each_pair's_order": {"agree": 18, "disagree": 0, "too_close_to_tell": 3}, "mean_difference": 0.0173, "mean_absolute_difference_as_percent_of_the_mean_size": 16.6, "mean_absolute_difference_in_changes_between_members_as_percent_of_their_mean_size": 22.8}, "RPBE+D3(0) against r²SCAN+rVV10": {"on_each_member's_sign": {"agree": 6, "disagree": 0, "too_close_to_tell": 1}, "on_each_pair's_order": {"agree": 17, "disagree": 0, "too_close_to_tell": 4}, "mean_difference": 0.022, "mean_absolute_difference_as_percent_of_the_mean_size": 23.5, "mean_absolute_difference_in_changes_between_members_as_percent_of_their_mean_size": 27.3}}}]}